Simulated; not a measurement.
{"formula": "RbAgGa2Br8", "space_group": "P-3", "property": "refractive index and optical absorption", "method": {"name": "r²SCAN+rVV10 by independent particles, moved to HSE06's gap, without excitons, local fields, phonons or spin–orbit coupling", "program": "dft", "known_error": "In our tests on 54 crystals with direct gaps over 1.2 eV, it missed the refractive index measured below the gap by 3% on average, while Abbe numbers were about a quarter too high, and absorption near the edge was often only half the measured."}, "notes": ["The onsets share the error of HSE06's gap. In our tests on 80 compounds of Cu or Ag, HSE06 missed the measured gap by 0.35 eV on average, and was usually too narrow.", "The remaining notes are on the crystal's structure and ground state.", "r²SCAN+rVV10 puts Cu's and Ag's filled d levels too high, so such a compound's gap is typically 1 to 2 eV too narrow, and can close."], "values": {"refractive_index_at_long_wavelengths": 1.88, "electronic_permittivity": 3.52, "refractive_index_at_589_nm": 1.92, "refractive_index_at_589_nm_by_polarisation": {"across c": 1.93, "along c": 1.92}, "birefringence_at_long_wavelengths": 0.011, "birefringence_at_589_nm": 0.013, "abbe_number": 26, "onset_of_direct_absorption_at_1_per_μm_eV": 4.31, "onset_above_band_gap_eV": 0.57, "onset_of_direct_absorption_at_10_per_μm_eV": 4.65, "direct_absorption_at_589_nm_per_μm": 0, "efficiency_of_an_ideal_solar_cell_0.5_μm_thick_by_direct_absorption_percent": 0.0}, "structure": {"cell": {"a": 6.679, "c": 9.625}, "sites": [["Rb", "1a", 0, 0, 0], ["Ag", "1b", 0, 0, 0.5], ["Ga", "2d", "1/3", "2/3", 0.2479], ["Br", "2d", "1/3", "2/3", 0.0054], ["Br", "6g", -0.0048, 0.3364, 0.3219]], "relaxed_in": "r²SCAN+rVV10", "starting_structure": "a calculated one from the Alexandria database"}, "ground_state": {"method": "r²SCAN+rVV10", "program": "dft", "energy_above_hull_meV_per_atom": 0, "magnetic_order": "none"}, "notes_on_the_results": {"notes": ["Every transition is moved up by 0.86 eV, which makes the least direct gap 3.82 eV, as in HSE06. The band gap in HSE06 is 3.74 eV, and without phonons nothing is absorbed between the two.", "The transition across r²SCAN+rVV10's least direct gap, at Γ, is forbidden or nearly so: its Kane energy 2|p|²/m is under 0.01 eV. The first transition at that point whose mean Kane energy is 1 eV or more lies 0.78 eV higher.", "Direct absorption that is under 1 per μm, but can still matter in a thick piece, begins at the least direct gap of 3.82 eV.", "The polarisations' onsets lie close together: their spread, from where one reaches 1 per μm to where all do, is 0.07 eV.", "Up to 11 eV, the mean ε₂, smoothed by 0.1 eV, has peaks of 2.2 at 4.9 eV, 6.1 at 8.5 eV and 4.5 at 10.3 eV."]}, "run_times": {"this_property": ["HSE06 single point (12 atoms, 24 k-points): 14 s on 16 vCPUs (Intel Xeon).", "r²SCAN+rVV10 single point with independent-particle optics (12 atoms, 48 k-points, 120 bands, k·p interpolation between the k-points): 32 s on 4 vCPUs (AMD EPYC).", "r²SCAN+rVV10 single point with independent-particle optics (12 atoms, 48 k-points, 1 k-point for the optics, 28 empty bands): 18 s on 4 vCPUs (AMD EPYC).", "Together these used 7.1 vCPU-minutes."]}}